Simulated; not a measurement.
{"formula": "Ba6TlSb2I3", "space_group": "C2/m", "property": "relaxed structure and formation energy", "method": {"name": "r²SCAN+rVV10", "program": "dft"}, "notes": ["A learned potential took the relaxation's first steps, and DFT finished it. No distortion of lower symmetry was looked for, except any that an order of spins or orbitals brings, so the crystal may be unstable against one.", "The values with spin–orbit coupling rest on a further run, with no atom moved and the spins started along c. All the others leave it out.", "The hull is built from a list of measured and predicted phases of these elements, in the same method. Most of those were relaxed by a learned potential and then loosely by DFT, which in a few left the potential's cell as it was.", "Without spin–orbit coupling, which lowers free atoms of Tl, Pb, Bi and Po, the cohesive energy is too high.", "A label such as Ba1 counts that element's sites, in the structure's order.", "The formation energy is relative to bcc Ba, hcp Tl, rhombohedral Sb and solid I₂.", "Our list of phases has no other structure of this formula, so none was compared.", "Its gap is called direct or indirect in the zone of the magnetic cell, which is twice as large as the crystal's primitive cell and folds its bands.", "r²SCAN+rVV10 can choose the wrong magnetic order, or give one to a crystal that really has none."], "caution": "Some of these results are doubtful; see the notes after them.", "values": {"formation_energy_eV_per_atom": -1.44, "energy_above_hull_meV_per_atom": 41, "cohesive_energy_eV_per_atom": 3.58, "band_gap_eV": 0.16, "gap_is_direct": false, "least_direct_gap_eV": 0.17, "density_g_per_cm3": 5.06, "volume_Å3_per_atom": 45.22, "magnetic_order": "antiferromagnetic", "kind_of_order_is_decided_in_this_method": true, "net_moment_μB_per_formula_unit": 0.0, "formation_energy_with_spin_orbit_eV_per_atom": -1.449, "band_gap_with_spin_orbit_eV": 0.14, "dimensions_of_bonding": 3, "is_polar": false, "nearest_neighbours_Å": {"Ba–Sb": 3.42, "Ba–Tl": 3.45, "Ba–I": 3.63}, "neighbours": {"Ba1": "2 Sb at 3.42 Å, 1 Tl at 3.45 Å and 3 I (1 at 3.63 and 2 at 3.73 Å)", "Ba2": "3 Sb (2 at 3.42 and 1 at 3.44 Å) and 3 I (2 at 3.71 and 1 at 3.74 Å)", "Ba3": "1 Sb at 3.42 Å, 2 Tl at 3.49 Å and 3 I (2 at 3.64 and 1 at 3.71 Å)", "Tl": "6 Ba (2 at 3.45 and 4 at 3.49 Å) [octahedron, angles 87 to 93°]", "Sb": "6 Ba (5 at 3.42 and 1 at 3.44 Å) [octahedron, angles 85 to 94°]", "I1": "6 Ba (4 at 3.64 and 2 at 3.74 Å) [IBa₆ octahedron, angles 85 to 95°]", "I2": "6 Ba (1 at 3.63, 3 at 3.71 and 2 at 3.73 Å) [IBa₆ octahedron, angles 84 to 96°]"}, "lowest_mixture_of_other_formulas": [{"formula": "Ba3SbI2", "space_group": "Fddd", "share_of_atoms": 0.5, "formation_energy_eV_per_atom": -1.666, "structure_is_from": "Alexandria"}, {"formula": "Ba2SbI", "space_group": "R-3m", "share_of_atoms": 0.333, "formation_energy_eV_per_atom": -1.67, "structure_is_from": "OQMD"}, {"formula": "BaTl", "space_group": "Cmcm", "share_of_atoms": 0.167, "formation_energy_eV_per_atom": -0.551, "structure_is_by_analogy": true}], "energy_above_that_mixture_meV_per_atom": 41}, "structure": {"cell": {"a": 22.061, "b": 4.97, "c": 10.215, "beta": 104.31}, "sites": [["Ba", "4i", 0.1613, 0, 0.0995], ["Ba", "4i", 0.1745, 0, 0.566], ["Ba", "4i", 0.4955, 0, 0.7573], ["Tl", "2a", 0, 0, 0], ["Sb", "4i", 0.3354, 0, 0.6682], ["I", "2c", 0, 0, 0.5], ["I", "4i", 0.331, 0, 0.1676]], "relaxed_in": "r²SCAN+rVV10", "before_relaxation": {"source": "a calculated one from the Alexandria database", "space_group": "C2/m", "cell": {"a": 22.46, "b": 5.022, "c": 10.431, "beta": 104.7}, "sites": [["Ba", "4i", 0.1613, 0, 0.1031], ["Ba", "4i", 0.1752, 0, 0.5639], ["Ba", "4i", 0.4936, 0, 0.7579], ["Tl", "2a", 0, 0, 0], ["Sb", "4i", 0.3346, 0, 0.6673], ["I", "2c", 0, 0, 0.5], ["I", "4i", 0.3315, 0, 0.1684]]}}, "notes_on_the_results": {"notes": ["Through its 3 I, each Ba shares edges with 3 Ba, and corners with 9 Ba (Ba–I–Ba 84 to 180°). That count leaves out Tl and Sb.", "Spin–orbit coupling changes the gap by at most a third, and on average narrows the direct gaps by under a third of the least one, so the bands are taken not to be inverted by it. Its band edges weren't searched for again with spin–orbit coupling, so its gap with that may be too wide.", "In r²SCAN+rVV10, a gap as narrow as this crystal's is often half the real one, or less."], "on_the_method": {"known_error": "On compounds with a large volume per atom in our tests, it missed measured formation enthalpies by 0.06 eV per atom and volumes by 1.7% on average. Its competing phases and elements may have used any of our builds. Put on one zero, their energies agreed within 0.13 meV per atom in nine of ten, but about one magnetic run in fifty ended in another state."}}, "run_times": {"relaxation_and_ground_state": ["The learned potential PET-MAD, first guess at the structure, which DFT may not use (12 atoms): 13 s on 4 vCPUs (AMD EPYC).", "r²SCAN+rVV10 single point, 9 runs: from 6 s (12 atoms, 80 k-points, light settings) to 78 s (24 atoms, 40 k-points, spin-polarised, light settings) on 16 vCPUs, summing to 4.0 min.", "r²SCAN+rVV10 relaxation, 4 runs (spin-polarised): from 29 s (12 atoms, 200 k-points, 2 steps) to 5.8 min (12 atoms, 80 k-points, 7 steps) on 16 vCPUs (Intel Xeon), summing to 9.7 min.", "r²SCAN+rVV10 single point with band energies, 3 runs (24 atoms, spin-polarised): from 70 s (12 k-points, bands at 10 k-points) to 4.1 min (48 k-points, bands at 74 k-points) on 16 vCPUs (Intel Xeon), summing to 8.9 min.", "r²SCAN+rVV10+SOC single point with band energies (24 atoms, 12 k-points, bands at 10 k-points): 3.5 min on 16 vCPUs (Intel Xeon).", "Together these used 7.0 vCPU-hours."]}}